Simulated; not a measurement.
{"film": "amorphous Ga–Zn oxide (Ga:Zn = 5:1)", "defect": "a doubly ionised oxygen vacancy", "series": "Oxygen vacancies in whole cells of amorphous In–Ga–Zn oxides, from film to film", "method": "Plane-wave PAW DFT in our DFT code, at the one k-point (¼, ¼, ¼) and at the film's own fixed lattice. r²SCAN found the structures, with the middle of a smooth cutoff at 330 eV in the searches and then at 540 eV. HSE06, DD-PBE0 and HISS are single points at those structures, at 510 eV. DD-PBE0 has 1/ε∞ = 0.309 of exact exchange, by the film's calculated ε∞, and HISS is a double range-separated hybrid. An even number of electrons was relaxed without spin, and then tested for a lower magnetic state in r²SCAN, but not in the hybrids. \"HSE06, relaxed\" has each structure converged again in HSE06. The search alone was at the k-point (½, ½, ½). A site is named by the metals about its O in the perfect film. A vacancy's site is the O's place that is left over when all O are matched to those by the least movement. The vacancy was relaxed at every O, and again with each near O halfway into it. Further starts came from a learned potential, which relaxed nine hard shakes at every O, and annealed the 16 lowest sites for 16 ps at up to 900 K. The neutral vacancy was relaxed at every O and about the lowest ionised forms, with metals drawn together, but had no anneal of its own, which may raise the level. A neutral form counts only if it keeps its electrons, though one that gives them to the conduction band may lie lower. A minimum or a hop wasn't kept if its atoms that move over 0.5 Å (16 or more, for a neutral form) form a chain across the cell, and so join their own images. A glass can relax for good when it's disturbed. So at low or limiting minima the defect was undone and the film relaxed, and any gain of over 0.05 eV was added back there, and at each minimum that is nearer to that film than to the first. That test can miss a gain, so a low site may still owe some of its depth to one. It can also find a gain that a form hadn't taken, which puts that form too high. A vacancy's O was put back in its own place and in other holes, 24 of them for the lowest sites. A minimum's chain across the cell was counted from the first film. But once the search had ended, up to two refused minima of charge +2 were tested further, if they lay over 0.05 eV under the lowest and had no chain as counted from a film that had relaxed for good. Each was kept if it stayed that low after more tests for a gain, and also after allowing for its change against plain vacancies in a cell four times as large. A gain that those tests found was also added back at any kept minimum that is nearer to its film than to every earlier one. The table's energies are r²SCAN single points at 540 eV on the search's structures. An O's lowest minimum may also be one that the search for hops came upon, and the low sites were searched hardest. The cell's lowest were relaxed again at 540 eV. A linear fit of ours, of the hybrids' energies to interatomic distances, then picked any further minima of charge +2 that a hybrid might put under the lowest, and up to three of those were converged too. One was passed over if it lay in another relaxed film, or if its own or a neighbour's undoing showed a gain in r²SCAN, or by that fit one of over half its depth in a hybrid. No value is the fit's. A formation energy has the Fermi level at the same method's conduction edge, with the atoms at rest, counts O from ½O₂ and H from ½H₂, and has Kumagai and Oba's correction for a charge's images, as the mean over the cell's converged structures at that charge. The level is the Fermi level at which the lowest forms that were found at the two charges tie, wherever they lie in the cell. It's counted from that edge, so one in the gap is negative. Lengths, charges and harmonic wavenumbers are r²SCAN's. In, Ga and Zn count as bonded to O within 2.65, 2.35 and 2.5 Å, and to H within 2.45, 2.2 and 2.25. A bond to O is broken or made if it passes that by 0.15 Å on both sides.", "film's_making": "The film is modelled by 8 cubic, periodic and stoichiometric cells of 174 atoms, with no surface and no hydrogen of their own. A learned potential cooled each from a melt, at 10 K/ps from 1,900 to 700 K, at no pressure. r²SCAN relaxed the cells to zero pressure, though a cube keeps a shear stress of about 1 GPa, and aged them: it put a vacancy (neutral, and +2) or a proton at each O, or a hydride beside each metal atom, relaxed, undid that and relaxed again, and kept any form that was over 0.04 eV lower with no O–O or metal–metal bond. A wider search can still find lower ones. A sputtered or ALD film isn't made so, and its structure may differ.", "known_errors": "In six cells of different compositions, r²SCAN's search for the ionised vacancy went on with more starts at every O, about 65% more hops and a longer anneal at 1,000 K, which lowered the lowest site in two, by 0.05 and 0.15 eV (2 and 10% of the long-range barrier). None of those cells was of lowered density. A minimum that is nearer to several relaxed films than to the first takes the greatest of their gains, which may be too much. At the search's own sites every method takes r²SCAN's gain, which the lowest has in about a third of the cells. Some of a site's depth in a hybrid may be a gain of the film's that r²SCAN lacks. The remaining tests were of defects at single sites in such films. Forms in five compositions were relaxed again in cells eight times as large, in r²SCAN at the lower cutoff and with no new search. Some bare vacancies then gave their electrons to the band, and fell by 0.4 to 1.5 eV (30% of r²SCAN's gap or more), so the small cell can hold forms that a film wouldn't. They were all three neutral ones whose filled level lay within 0.3 eV of the conduction edge, three of 13 from there to 0.7, and seven of nine at +1 within 0.6, but none of 13 deeper forms. With electrons kept at the defect, 39 levels moved by 0.05 eV (root mean square; 4% of that gap), and 81 formation energies by 0.06, but 20 others, in which more than five atoms move over 0.5 Å, by 0.18 (15%). At the same structures, 16 r²SCAN levels differed in VASP by 0.04 eV, and 40 formation energies by 0.07 (root mean squares; 3 and 5% of the gap). From each method's conduction edge, 29 levels lay on average 0.57 eV higher in r²SCAN than in the RPA with G₀W₀'s edge, and 0.40 higher in HSE06 (19 and 14% of G₀W₀'s gap). DD-PBE0's and HISS's differed from the RPA's by 2 and 5% of it (root mean squares), though their gaps are 17% wider.", "lab_check": "We found no measured thermodynamic level or formation energy of this defect in an amorphous film, so those and their trends with composition are unchecked. In crystalline ZnO, each method makes the vacancy deep, with no stable +1 charge, as is observed. Its filled level's depth there was 32% (1.0 eV) less than its absorption peak's energy in HSE06, which misses our bar of 0.8 eV, and 9 to 11% less in DD-PBE0 and HISS. With no bar set, 53 neutral vacancies' filled levels in amorphous InGaZnO₄ were compared with the mean optical depths of states in two sorts of transistor, which were put down to vacancies only by comparison with DFT. On average HSE06's were 17 and 31% too shallow, DD-PBE0's 36 and 13% too deep, and HISS's within 15%. HSE06's gap of amorphous InGaZnO₄ is 21% under measured ones, and DD-PBE0's and HISS's are 8 to 9% over.", "cell": {"name": "cell 6", "atoms": "Ga60 Zn12 O102", "side_Å": 12.78, "film's_density_g/cm³": 5.2, "defects_per_cm³": "5e+20"}, "table_in_r²SCAN": {"columns": "the O that was taken out and its metals; after a plain relaxation, the O whose place is vacant, the furthest move of an atom in Å and the energy; and the energy of the lowest minimum that was found with the first O's place vacant. Energies are in eV, over the table's lowest.", "rows": ["72 Ga2Zn 72 1.1 1.62 1.50", "73 Ga2Zn 73 1.6 2.99 2.18", "74 Ga2Zn 74 0.9 2.96 2.96", "75 Ga2Zn 75 0.5 2.47 1.61", "76 Ga3 76 0.9 0.83 0.75", "77 Ga3 77 1.2 1.21 1.21", "78 Ga2Zn 164 2.1 1.78 3.11", "79 Ga2Zn 79 1.6 1.45 1.45", "80 Ga3 80 1.2 1.55 0.85", "81 GaZn3 81 1.1 0.58 0.58", "82 Ga2Zn 82 1.1 1.32 1.32", "83 Ga3 83 0.9 2.94 2.94", "84 Ga2Zn 84 0.9 0.53 0.26", "85 Ga3 85 0.8 3.24 3.24", "86 Ga3 86 0.5 2.90 2.37", "87 Ga3 87 1.2 1.64 1.64", "88 Ga3 88 1.2 1.23 0.90", "89 Ga3Zn 89 1.0 2.04 1.36", "90 GaZn2 90 1.4 1.72 1.38", "91 Ga2Zn 91 0.9 1.43 1.41", "92 Ga2Zn 92 1.3 2.18 2.18", "93 Ga3 93 1.3 2.02 1.87", "94 Ga2Zn 94 0.6 3.67 2.27", "95 Ga3 95 0.9 1.42 1.42", "96 Ga3 96 1.2 4.24 4.24", "97 Ga3 164 2.5 0.91 2.47", "98 Ga3 98 0.7 0.88 0.51", "99 Ga2Zn 99 1.2 1.09 0.82", "100 Ga3 100 1.1 2.14 2.09", "101 Ga3 101 0.9 0.28 0.28", "102 Ga3 102 1.3 3.70 3.70", "103 Ga3 103 1.0 3.16 3.16", "104 Ga3 104 1.6 2.39 2.39", "105 Ga2Zn 105 1.0 2.23 1.78", "106 Ga3 106 0.9 3.31 3.31", "107 Ga3 107 1.1 3.12 3.12", "108 Ga3 108 0.9 2.30 1.24", "109 Ga3 164 1.5 1.40 1.08", "110 Ga2Zn 110 1.1 1.19 1.19", "111 Ga3 111 0.8 1.55 1.38", "112 Ga2Zn 112 1.0 1.37 1.13", "113 Ga3 113 1.2 3.67 3.07", "114 Ga2Zn2 114 0.5 1.89 1.89", "115 Ga3 167 1.7 3.34 4.11", "116 Ga3Zn 116 1.0 1.73 1.09", "117 Ga3 117 1.2 1.71 1.71", "118 Ga3 121 1.8 1.44 2.53", "119 Ga2Zn 119 0.9 2.19 2.18", "120 Ga3 120 1.0 1.83 1.83", "121 Ga3 121 0.8 1.16 1.16", "122 Ga3 122 1.4 3.16 2.60", "123 Ga2Zn 123 0.6 2.63 2.09", "124 Ga3 124 1.5 2.15 2.15", "125 Ga3 125 1.1 1.76 1.49", "126 Ga3 126 1.2 1.15 0.55", "127 Ga3 127 1.2 1.17 1.17", "128 Ga3 128 0.7 2.87 2.87", "129 GaZn2 129 1.0 1.60 1.60", "130 Ga2Zn2 130 1.1 1.54 1.43", "131 Ga2Zn2 131 1.2 2.32 2.32", "132 Ga3 132 0.9 3.43 3.43", "133 Ga2Zn 160 1.7 1.64 2.64", "134 GaZn2 88 2.2 1.23 2.46", "135 Ga3 135 0.8 1.30 1.07", "136 Ga3 136 0.8 1.72 1.67", "137 Ga3 137 1.1 0.69 0.62", "138 Ga3Zn 165 1.8 1.37 1.78", "139 Ga3 139 1.3 3.14 3.14", "140 Ga2Zn 140 1.2 1.83 1.83", "141 Ga2Zn 141 1.2 1.55 1.55", "142 Ga3 142 1.2 2.50 2.50", "143 Ga3 143 0.7 2.29 1.90", "144 Ga3 144 1.4 3.62 3.62", "145 Ga3 145 0.8 2.68 2.68", "146 Ga3 160 1.5 1.65 3.66", "147 GaZn3 147 0.6 1.88 1.49", "148 Ga2Zn 148 0.9 1.91 1.90", "149 GaZn2 149 1.0 2.14 2.14", "150 Ga2Zn 125 1.8 1.81 2.40", "152 Ga3 152 1.4 1.72 1.72", "153 Ga3 153 1.8 1.31 1.00", "154 Ga2Zn 154 1.1 0.28 0.00", "155 Ga2Zn 155 0.8 1.56 0.98", "156 Ga3 156 1.2 1.93 1.72", "157 Ga3 157 1.1 1.41 1.22", "158 Ga3 158 1.3 2.21 2.10", "159 Ga2Zn 159 1.3 1.69 1.69", "160 Ga3 160 0.6 1.11 0.95", "161 Ga3 161 0.7 1.45 1.19", "162 Ga3 162 0.9 1.98 1.95", "163 Ga2 163 1.1 1.90 1.63", "164 Ga3 164 0.6 0.91 0.91", "165 Ga3 165 0.9 1.37 1.32", "166 Ga3 166 1.2 2.49 2.49", "167 Ga3 167 1.1 1.17 1.12", "168 GaZn2 168 0.7 1.29 0.99", "169 Ga2Zn 112 1.9 1.37 1.62", "170 Ga2Zn 170 1.2 2.08 1.19", "171 Ga3 171 1.3 2.91 2.91", "172 Ga3 172 1.0 3.33 3.33", "173 Ga2Zn 173 0.7 2.19 2.19"], "after_a_plain_relaxation": {"mean_eV": 1.94, "standard_deviation_eV": 0.83, "mean_by_metals_eV": {"GaZn2": "1.60 at 5 sites", "Ga3Zn": "1.71 at 3 sites", "Ga2Zn": "1.82 at 28 sites", "Ga2Zn2": "1.92 at 3 sites", "Ga3": "2.07 at 59 sites"}}}, "O_whose_plain_relaxation_failed_or_spanned_the_cell": {"Ga3": 1}, "cell's_gap_eV": {"r²SCAN": 2.15, "HSE06": 3.37, "DD-PBE0": 4.68, "HISS": 4.33, "HSE06, relaxed": 3.42}, "lowest_at_charge_+2": [{"site": "O 154 (Ga2Zn)", "its_metals_in_the_perfect_film_(and_how_many_O_each_has)": "Ga at 1.84 Å (4 O), Ga at 1.91 Å (4 O), Zn at 1.96 Å (5 O)", "film's_change": {"furthest_move": "Ga by 1.09 Å", "move_over_0.5_Å": "5 Ga, 4 O and 2 Zn", "bonds_broken": "3 Ga–O and 2 Zn–O", "bonds_made": "4 Ga–O and 3 Zn–O"}, "atoms_within_3.5_Å_xyz": "Zn 1.31 -1.44 0.02; O 0.05 -1.72 1.54; Ga -0.71 -0.23 2.33; O 0.99 -1.30 -1.86; O 0.16 1.45 -2.29; O -2.06 0.85 1.58; O 0.65 1.04 2.54; O -2.23 -1.80 0.03; Ga 1.01 2.54 -1.07; O 2.33 1.86 -0.05; O 2.87 -0.31 0.85; O -0.44 3.04 0.03; Ga -1.66 1.20 -2.29; Ga 1.35 0.11 -2.90; Ga 2.30 1.43 1.82; Ga -2.13 2.44 0.52; O -1.84 -0.60 -2.72; Ga -1.72 -2.26 -1.82", "formation_energy_eV": {"r²SCAN": 3.15, "HSE06": 3.51, "DD-PBE0": 4.72, "HISS": 4.75, "HSE06, relaxed": 3.54}}, {"site": "O 154 (Ga2Zn)", "its_metals_in_the_perfect_film_(and_how_many_O_each_has)": "Ga at 1.84 Å (4 O), Ga at 1.91 Å (4 O), Zn at 1.96 Å (5 O)", "film's_change": {"furthest_move": "Ga by 1.09 Å", "move_over_0.5_Å": "5 Ga and 2 O", "bonds_broken": "3 Ga–O and 1 Zn–O", "bonds_made": "4 Ga–O and 2 Zn–O"}, "atoms_within_3.5_Å_xyz": "Zn 1.25 -1.49 -0.04; O 0.04 -1.69 1.50; Ga -0.71 -0.23 2.31; O 1.02 -1.34 -1.96; O 0.15 1.43 -2.29; O -2.06 0.87 1.58; O 0.64 1.05 2.53; O -2.31 -1.71 -0.01; Ga 1.00 2.55 -1.09; O 2.84 -0.31 0.83; O 2.33 1.87 -0.08; O -0.46 3.04 0.00; Ga -1.68 1.19 -2.30; Ga 2.29 1.44 1.78; Ga 1.34 0.14 -2.95; Ga -2.13 2.44 0.51; O -1.82 -0.60 -2.75; Ga -1.68 -2.26 -1.83; Ga -1.28 -3.08 0.97", "formation_energy_eV": {"r²SCAN": 3.18, "HSE06": 3.5, "DD-PBE0": 4.67, "HISS": 4.66, "HSE06, relaxed": 3.54}}], "lowest_at_charge_0,_from_222_starts": [{"site": "O 108 (Ga3)", "trapped_electrons": {"of_the_highest_filled_level": "Ga with 3 O has 21% (and gains 0.62 e), Ga with 3 O has 18% (and gains 0.57 e)", "closest_of_those_metals": "Ga–Ga at 2.39 Å, against 3.05 in the perfect film"}, "film's_change": {"furthest_move": "O by 0.86 Å", "move_over_0.5_Å": "2 O and 1 Ga", "bonds_broken": "1 Ga–O and 1 Zn–O", "bonds_made": "2 Ga–O"}, "atoms_within_3.5_Å_xyz": "Ga 0.07 1.22 -0.97; Ga 0.38 -1.15 -0.99; O -1.24 1.89 0.16; O -1.07 -2.17 -0.24; Ga -1.65 -1.61 1.41; O 2.60 0.76 1.02; O 1.77 2.15 -1.07; O 1.67 -2.43 -0.67; O -0.29 -1.41 2.70; O -2.83 -0.18 1.21; O 0.17 -1.26 -2.88; O -0.87 1.57 -2.59; O -2.63 -0.20 -1.77; Ga -3.06 0.97 -0.39; Ga 3.19 0.99 -0.72; Ga -1.10 2.81 1.77", "formation_energy_eV": {"r²SCAN": 2.94, "HSE06": 2.76, "DD-PBE0": 2.86, "HISS": 3.08, "HSE06, relaxed": 2.75}}, {"site": "O 167 (Ga3)", "trapped_electrons": {"in_a_bond_whose_level_is_mixed_with_r²SCAN's_highest_valence_state,_or_lies_under_it": "Ga with 3 O (and gains 0.58 e), Ga with 3 O (and gains 0.63 e)", "closest_of_those_metals": "Ga–Ga at 2.45 Å, against 3.12 in the perfect film"}, "film's_change": {"furthest_move": "Ga by 0.40 Å"}, "atoms_within_3.5_Å_xyz": "Ga 0.78 -0.81 0.94; Ga 0.56 -0.37 -1.46; O -0.29 -0.19 2.33; Ga -1.88 0.46 1.48; O -2.51 0.80 -0.28; O -0.62 0.72 -2.52; O -2.44 -1.33 0.93; O 0.59 -2.71 1.08; O 2.65 -0.70 1.25; O 2.22 0.26 -2.04; O 0.64 -2.23 -2.03; Ga -1.92 1.79 -1.65; O -1.14 2.39 1.76; O 1.53 3.01 0.04; Ga 0.35 -3.39 -0.62", "formation_energy_eV": {"r²SCAN": 3.22, "HSE06": 3.03, "DD-PBE0": 3.12, "HISS": 3.37, "HSE06, relaxed": 3.02}}], "level_(+2/0)_from_the_conduction_edge_eV": {"r²SCAN": -0.1, "HSE06": -0.37, "DD-PBE0": -0.91, "HISS": -0.79, "HSE06, relaxed": -0.39}, "methods_agree_on_its_sign": true, "notes": ["The defect was undone at 42 minima of charge +2, and gains of up to 0.16 eV were added back at 7 of all 555."], "run_times": ["rough r²SCAN relaxations of a search, in our DFT code, 106 runs (173 to 174 atoms): 137 to 2,889 s each on 4 vCPUs (AMD EPYC, Intel Xeon).", "relaxations with a learned potential, and not DFT, 2 runs (173 atoms): 103 to 110 s each on one shared H100.", "anneals by molecular dynamics, and relaxations with a learned potential, and not DFT, 2 runs (173 atoms): 127 to 129 s each on one shared H100.", "r²SCAN single points at the search's sites, with the search for lower states, in our DFT code, 5 runs (173 atoms): 70 to 99 s each on one H100.", "r²SCAN single points at the search's sites, with the search for lower states, in our DFT code, 2 runs (173 atoms): 5,398 to 5,402 s each on 8 vCPUs (Intel Xeon).", "rough r²SCAN relaxations of a search, in our DFT code, 28 runs (173 atoms): 226 to 1,707 s each on 8 vCPUs (AMD EPYC, Intel Xeon).", "r²SCAN relaxation and single point, in our DFT code, 7 runs (173 to 174 atoms): 245 to 890 s each on 8 vCPUs (AMD EPYC, Intel Xeon).", "single points in HSE06, DD-PBE0, HISS, with the search for lower states, in our DFT code, 15 runs (173 to 174 atoms): 41 to 70 s each on one H100.", "HSE06 relaxation and single point, in our DFT code, 7 runs (173 to 174 atoms): 20 to 39 s each on one H100.", "single points in r²SCAN, HSE06, DD-PBE0, HISS, with the search for lower states, in our DFT code (174 atoms): 133 s on one H100.", "single points in HSE06, with the search for lower states, in our DFT code (174 atoms): 40 s on one H100.", "the whole cell's rough r²SCAN force constants, by finite differences, in our DFT code, 8 runs (173 atoms): 125 to 161 s each on one H100.", "r²SCAN saddle search and single point, in our DFT code, 8 runs (173 atoms): 223 to 518 s each on 8 vCPUs (AMD EPYC, Intel Xeon).", "HSE06 saddle search and single point, in our DFT code, 8 runs (173 atoms): 30 to 38 s each on one H100.", "the whole cell's rough r²SCAN force constants, by finite differences, in our DFT code, 4 runs (173 atoms): 2,111 to 4,916 s each on 16 vCPUs (AMD EPYC, Intel Xeon).", "the molecule O₂ in each method, in our DFT code (2 atoms): 44 s on one H200."]}